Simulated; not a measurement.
{"formula": "Ca3PdAg", "space_group": "P2_1/c", "property": "relaxed structure and formation energy", "method": {"name": "r²SCAN", "program": "dft", "known_error": "On alloys and other crystals with few anions or none in our tests, it missed measured formation enthalpies by 0.05 eV per atom and volumes by 1.5% on average. Its competing phases and elements may have used any of our builds. Put on one zero, their energies agreed within 0.13 meV per atom in nine of ten, but about one magnetic run in fifty ended in another state."}, "notes": ["A learned potential took the relaxation's first steps, and DFT finished it. No distortion of lower symmetry was looked for, except any that an order of spins or orbitals brings, so the crystal may be unstable against one.", "The hull is built from a list of measured and predicted phases of these elements, in the same method. Most of those were relaxed by a learned potential and then loosely by DFT, which in a few left the potential's cell as it was.", "In our tests the cohesive energies of 22 transition metals missed by 0.4 eV per atom on average, and a compound carries its elements' errors in proportion.", "The states at the Fermi level are averaged over about 0.1 eV.", "A label such as Ca1 counts that element's sites, in the structure's order.", "The formation energy is relative to fcc Ca, fcc Pd (ferromagnetic in r²SCAN, unlike the real metal; the moments lower that metal by about 10 meV per Pd atom) and fcc Ag.", "Our list of phases has no other structure of this formula, so none was compared."], "values": {"formation_energy_eV_per_atom": -0.418, "energy_above_hull_meV_per_atom": 36, "cohesive_energy_eV_per_atom": 3.06, "band_gap_eV": 0.0, "states_at_fermi_level_per_eV_per_atom": 0.54, "unenhanced_sommerfeld_coefficient_mJ_per_K2_per_mol_of_atoms": 1.28, "density_g_per_cm3": 3.95, "volume_Å3_per_atom": 28.14, "magnetic_order": "none", "dimensions_of_bonding": 3, "is_polar": false, "nearest_neighbours_Å": {"Pd–Pd": 2.87, "Ca–Pd": 2.89, "Ag–Ag": 2.98}, "neighbours": {"Ca1": "4 Pd at 2.89 to 3.26 Å, 1 Ag at 3.32 Å and 6 Ca at 3.45 to 3.83 Å", "Ca2": "2 Pd at 2.99 and 3.09 Å, 3 Ag (1 at 3.05, 1 at 3.07 and 1 at 3.17 Å) and 2 Ca at 3.56 and 3.67 Å", "Ca3": "1 Pd at 2.95 Å, 4 Ag (3 at 3.15 to 3.25 and 1 at 3.87 Å) and 7 Ca at 3.79 to 4.04 Å [1 more Pd at 3.90 Å]", "Pd": "1 Pd at 2.87 Å and 7 Ca at 2.89 to 3.26 Å", "Ag": "1 Ag at 2.98 Å and 8 Ca (7 at 3.05 to 3.32 and 1 at 3.87 Å)"}, "lowest_mixture_of_other_formulas": [{"formula": "Ca5Pd2Ag", "space_group": "I4/mcm", "share_of_atoms": 0.8, "formation_energy_eV_per_atom": -0.491, "structure_is_from": "Alexandria"}, {"formula": "CaAg", "space_group": "Cmcm", "share_of_atoms": 0.2, "formation_energy_eV_per_atom": -0.306, "structure_is_from": "the Materials Project"}], "energy_above_that_mixture_meV_per_atom": 36}, "structure": {"cell": {"a": 9.172, "b": 7.628, "c": 8.377, "beta": 106.24}, "sites": [["Ca", "4e", 0.0463, 0.0083, 0.2139], ["Ca", "4e", 0.2723, 0.6553, 0.1028], ["Ca", "4e", 0.3459, 0.1829, 0.976], ["Pd", "4e", 0.0658, 0.172, 0.5305], ["Ag", "4e", 0.4217, 0.5378, 0.8219]], "relaxed_in": "r²SCAN", "before_relaxation": {"source": "a calculated one from the Alexandria database", "space_group": "P2_1/c", "cell": {"a": 9.127, "b": 7.713, "c": 8.347, "beta": 105.18}, "sites": [["Ca", "4e", 0.0463, 0.0072, 0.2128], ["Ca", "4e", 0.2693, 0.6549, 0.0971], ["Ca", "4e", 0.347, 0.1821, 0.9644], ["Pd", "4e", 0.0699, 0.1734, 0.5324], ["Ag", "4e", 0.4246, 0.5413, 0.813]]}}, "notes_on_the_results": {"notes": ["No lower state came from starting with parallel spins."]}, "run_times": {"relaxation_and_ground_state": ["The learned potential PET-MAD, first guess at the structure, which DFT may not use (20 atoms): 23 s on 4 vCPUs (Intel Xeon).", "r²SCAN single point, 5 runs (20 atoms): from 11 s (60 k-points, light settings) to 16 s (60 k-points, spin-polarised, light settings) on 16 vCPUs, summing to 67 s.", "r²SCAN relaxation (20 atoms, 72 k-points, 5 steps): 35 s on 16 vCPUs (AMD EPYC).", "r²SCAN single point with band energies (20 atoms, 90 k-points, bands at 152 k-points): 24 s on 16 vCPUs (AMD EPYC).", "Together these used 35 vCPU-minutes."]}}